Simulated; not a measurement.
{"formula": "GaAlSb2", "space_group": "P-4m2", "property": "a dopant's or impurity's charge states, levels and formation energy", "of": {"defect": "P on Sb's site"}, "series": ["Guests on Sb's site in GaAlSb2 (P-4m2)", "P on Sb's site in different crystals"], "results": {"r²SCAN+rVV10": {"method": {"name": "r²SCAN+rVV10 supercell at one k-point, searched from several starting structures in PBEsol, corrected for its size, and set against HSE06's band edges, with the energies of the states that are stable or nearly so from a larger supercell of 96 atoms at four k-points", "program": "VASP 6.6.1 for the supercells and the alignment of the band edges, and our DFT code for the host's permittivities, gap in HSE06 and competing phases, with our own scripts for the search, the relaxations and the size correction", "known_error": "As it's run here, against 16 measured levels of s and p elements on a site (12 in Si or Ge), this method was 0.09 eV off on average, or 7% of the gap (34% at worst), where guessing mid-gap is 31% off. That passed our mark. It gave no value for 2 more. The tests of the method as it's run here weren't blind: the calculation, and our rules for which values count, were refined after results on those cases had been seen, though nothing was fitted to them. Formation energies were checked only for 8 interstitial 3d metals in Si, and were 0.43 eV (16%) from measured ones on average, and mostly too low.", "formation_energies": "They are VASP's, all raised by 0.03 eV, which is our DFT code's difference from it on single points at a charge of 0, each with its own elements. That is because VASP's PAW files here are lighter."}, "values": {"host_band_gap_in_HSE06_eV": 1.09, "stable_charges": [0], "transition_levels": [], "formation_energy_with_fermi_level_at_valence_band_top_eV": {"0": 0.58}, "formation_energy_with_fermi_level_in_mid_gap_eV": 0.58, "growth_for_these_energies": {"favours_the_defect": "most", "chemical_potentials_from_elements_at_0_K_eV": {"P": -0.98, "Sb": 0.0}, "in_equilibrium_with": ["solid AlSb from the Materials Project", "solid AlP from the Materials Project"]}}, "bader_charges": {"method": "Bader's partition of r²SCAN+rVV10's density in our DFT code, on VASP's structures and spins, in units of e. They are usually much smaller than formal charges.", "by_the_cell's_charge": {"0": {"guest": -1.53, "atom_that_it_replaces": -1.12, "nearest_neighbours": [{"element": "Ga", "count": 2, "mean_charge": 0.53, "in_the_perfect_crystal": 0.4}, {"element": "Al", "count": 2, "mean_charge": 1.91, "in_the_perfect_crystal": 1.84}]}}}, "second_code": {"method": "Our DFT code repeated the stable states in r²SCAN+rVV10 as single points on VASP's structures and spins, with its own PAW files and its own energies of the elements. It then searched each for a lower electronic state, with the spin free and the atoms held. The structures, the band edges, any change in a larger supercell and any hydrogen-like estimate are taken from the first calculation, so those aren't checked.", "formation_energy_from_the_elements_in_mid_gap": {"VASP_eV": -0.42, "dft_eV": -0.4, "difference_as_percent": 6.4}, "search_by_charge": {"0": "It found no state more than 0.05 eV lower."}}}, "HSE06": {"method": {"name": "HSE06 supercell at one k-point, with the atoms relaxed from where r²SCAN+rVV10 left them after a search in PBEsol, and corrected for its size, with r²SCAN+rVV10's changes of energy in a larger supercell of 96 atoms at four k-points", "program": "Our DFT code, after the semilocal runs in VASP 6.6.1, with our own scripts for the search, the relaxations and the size correction", "known_error": "As it's run here, against 18 measured levels of s and p elements on a site (13 in Si or Ge), this method was 0.08 eV off on average, or 9% of the gap (36% at worst), and mostly too high, where guessing mid-gap is 32% off. That passed our mark. The tests of the method as it's run here weren't blind: the calculation, and our rules for which values count, were refined after results on those cases had been seen, though nothing was fitted to them."}, "values": {"host_band_gap_eV": 1.09, "stable_charges": [0], "transition_levels": []}}, "DD-RSH-CAM": {"method": {"name": "DD-RSH-CAM supercell at one k-point, with the atoms relaxed from where r²SCAN+rVV10 left them after a search in PBEsol, and corrected for its size, with r²SCAN+rVV10's changes of energy in a larger supercell of 96 atoms at four k-points", "program": "Our DFT code, after the semilocal runs in VASP 6.6.1, with our own scripts for the search, the relaxations and the size correction", "known_error": "As it's run here, against 16 measured levels of s and p elements on a site (13 in Si or Ge), this method was 0.10 eV off on average, or 10% of the gap (42% at worst), and mostly too high, where guessing mid-gap is 31% off. That passed our mark. It gave no value for 2 more. The tests of the method as it's run here weren't blind: the calculation, and our rules for which values count, were refined after results on those cases had been seen, though nothing was fitted to them."}, "values": {"host_band_gap_eV": 1.16, "stable_charges": [0], "transition_levels": []}}}, "agreement": "The functionals r²SCAN+rVV10, HSE06 and DD-RSH-CAM agree that this defect stays neutral, with no donor or acceptor level. These results aren't independent: the hybrids start from r²SCAN+rVV10's structures and spins, or from each other's, and try no other charge, and r²SCAN+rVV10 takes HSE06's band edges.", "formation_energy_from_the_elements_in_mid_gap": {"about": "The guest comes from its element at 0 K, and any atom that it replaces returns to its own, so no compound limits their chemical potentials. The Fermi level is in the middle of HSE06's gap, and each method has its own lowest charge there. The elements have r²SCAN's structures and magnetic orders in each method, but for weak moments and moves worth under 0.05 eV, and any change that r²SCAN found in a larger supercell is added in each. Unless it's noted otherwise, the r²SCAN and rev-vdW-DF2 values are VASP's, shifted by our DFT code's difference from it on single points in r²SCAN. The HSE06 value comes from the same code and supercells as its levels, with no dispersion forces. The rev-vdW-DF2 value comes from single points in VASP on r²SCAN's structures and spins, at each charge within 0.5 eV of the lowest in r²SCAN. HSE06's and rev-vdW-DF2's formation energies haven't been checked against measurements.", "r²SCAN+rVV10": {"program": "VASP, shifted towards our DFT code", "charge": 0, "energy_eV": -0.4}, "HSE06": {"program": "our DFT code", "charge": 0, "energy_eV": -0.38, "by_charge_with_fermi_level_at_valence_band_top_eV": {"0": -0.38}}, "rev-vdW-DF2": {"program": "VASP, shifted towards our DFT code", "charge": 0, "energy_eV": -0.57}, "agreement": {"on_the_sign": "they agree", "spread_eV": 0.19, "spread_as_percent_of_the_mean_size": 42}}, "explaining_quantities": {"about": "These are for the first supercell, and the charges that came out stable, except those whose energy is only an estimate. Each functional relaxes from the last one's structure, and stops once it's predicted to gain under 8 meV more (16 in r²SCAN, after its first step), so distances may be a few hundredths of an Å off its own minimum, or still the last one's. One k-point can split bonds that should be equal, by as much as 6% for a soft centre in a narrow gap, and so a splitting of that size doesn't show a real distortion. A guest's move off its site may be false too. Orbitals are Kohn–Sham ones at the supercell's one k-point, which misses the band edges, and count from that functional's own valence-band top with no correction for the cell's charge, so they aren't transition levels. The nearest atoms needn't all be bonded.", "host_band_edges_on_r²SCAN+rVV10's_structure_with_the_mean_potentials_aligned": {"r²SCAN+rVV10": {"valence_band_top_eV": 0.0, "conduction_band_bottom_eV": 0.73}, "HSE06": {"valence_band_top_eV": -0.23, "conduction_band_bottom_eV": 0.86}}, "host_static_permittivity_in_r²SCAN_principal_values": [13.6, 13.6, 13.6], "r²SCAN+rVV10": {"moments_and_shares": "within VASP's atomic spheres", "nearest_atoms_of_the_replaced_atom_Å": {"Ga": [2.65, 2.65], "Al": [2.66, 2.66]}, "by_charge": {"0": {"no_atom_moved_in_this_functional": true, "nearest_atoms_Å": {"Al": [2.43, 2.43], "Ga": [2.45, 2.45]}, "guest_off_its_site_Å": 0.0, "largest_move_of_a_host_atom_Å": 0.24, "the_cell's_moment_μB": 0, "highest_filled_orbital": {"eV": -0.18, "percent_on_the_guest": 2}, "lowest_empty_orbital": {"eV": 1.36, "percent_on_the_guest": 6}}}}, "HSE06": {"moments_and_shares": "Hirshfeld's and Voronoi's, in our DFT code", "nearest_atoms_of_the_replaced_atom_Å": {"Ga": [2.65, 2.65], "Al": [2.66, 2.66]}, "by_charge": {"0": {"no_atom_moved_in_this_functional": true, "nearest_atoms_Å": {"Al": [2.42, 2.42], "Ga": [2.45, 2.45]}, "guest_off_its_site_Å": 0.0, "largest_move_of_a_host_atom_Å": 0.24, "the_cell's_moment_μB": 0, "highest_filled_orbital": {"eV": -0.21, "percent_on_the_guest": 1}, "lowest_empty_orbital": {"eV": 1.76, "percent_on_the_guest": 5}}}}, "DD-RSH-CAM": {"moments_and_shares": "Hirshfeld's and Voronoi's, in our DFT code", "nearest_atoms_of_the_replaced_atom_Å": {"Al": [2.65, 2.65], "Ga": [2.66, 2.66]}, "by_charge": {"0": {"no_atom_moved_in_this_functional": true, "nearest_atoms_Å": {"Al": [2.42, 2.42], "Ga": [2.46, 2.46]}, "guest_off_its_site_Å": 0.0, "largest_move_of_a_host_atom_Å": 0.24, "the_cell's_moment_μB": 0, "highest_filled_orbital": {"eV": -0.2, "percent_on_the_guest": 1}, "lowest_empty_orbital": {"eV": 1.78, "percent_on_the_guest": 5}}}}}, "structure": {"host": {"relaxed_in": "r²SCAN+rVV10", "relaxed_by": "our DFT code", "cell": {"a": 4.338, "c": 6.129}, "sites": [["Ga", "1a", 0, 0, 0], ["Al", "1c", 0.5, 0.5, 0.5], ["Sb", "2g", 0, 0.5, 0.2487]], "starting_structure": "an ordered model of a disordered alloy, made by putting other elements into a structure from the Materials Project or the Crystallography Open Database and relaxing it with the learned potential PET-OMat"}, "defect_in_r²SCAN+rVV10": {"supercell_vectors_Å": [[-4.338, -8.677, -6.129], [4.338, -8.677, 6.129], [-8.677, 4.338, 6.129]], "the_16_nearest_atoms_from_the_guest_by_charge_Å": {"0": [["Al", -1.97, 0.01, 1.41], ["Al", 1.98, 0.0, 1.4], ["Ga", 0.0, -2.01, -1.4], ["Ga", 0.01, 2.02, -1.39], ["Sb", -2.14, -2.12, -3.0], ["Sb", 2.13, -2.14, -3.01], ["Sb", -2.14, 2.15, -3.0], ["Sb", 2.14, 2.15, -3.01], ["Sb", 4.27, -0.01, -0.02], ["Sb", 2.13, 2.14, 3.03], ["Sb", 2.13, -2.14, 3.03], ["Sb", -2.14, -2.13, 3.03], ["Sb", -2.14, 2.14, 3.03], ["Sb", -4.28, 0.02, 0.03], ["Sb", -0.02, -4.3, 0.0], ["Sb", 0.02, 4.31, 0.0]]}}}, "notes": {"on all the methods": ["Charges from +2 to −2 were calculated, in a supercell of 48 atoms whose images lie 11.5 Å apart. There, at one mean-value k-point, away from Γ, VASP relaxed 27 defect structures with PBEsol, and then, with r²SCAN+rVV10, the best at each charge that the defect held. A relaxation stops, often at its first step in the second functional, once it is predicted to gain under 4 meV more in the first or 8 meV in the second (16 after its first step), and that gain is counted. One that runs out of steps may have up to 50 meV left. The size correction (after Kumagai and Oba) uses a static permittivity of 13.6. Of the structures in PBEsol, 4 began from random distortions, at a charge of 0. Where PBEsol left other forms near the best there, the lowest few were relaxed in r²SCAN+rVV10 too. That stage found no clearly lower state that is counted.", "An electron that might trap itself beside it wasn't sought.", "Only the nearest neighbours are listed, so longer bonds may be left out.", "Every value leaves out spin–orbit coupling, which in r²SCAN+rVV10 narrows the host's gap by 0.21 eV (28%).", "The host was relaxed with its symmetry kept. On a coarser k-mesh that both codes took, VASP's gap with the supercell's PAW files differs from our DFT code's in HSE06 by +0.032 eV (+2.9%), and in DD-RSH-CAM by +0.132 eV (+11.2%). The conduction-band bottom is set by our DFT code's gap, so depths below it from VASP's cells would change by as much against VASP's own.", "DD-RSH-CAM's share of exact exchange comes from the electronic permittivity in r²SCAN, and wasn't made self-consistent. Fitted to the screening in the random-phase approximation on r²SCAN's bands, its inverse range is 1.15 Å⁻¹.", "The search can still miss a lower structure. In 91 settled defects of a random sample, twelve further random starting structures at each charge that they held lowered the least energy at some Fermi level by over 0.1 eV in 11, in r²SCAN's first supercell. The median of those falls was 0.4 eV (17% of the gap), and the largest 1.9 eV. Counting unstable charges too, 27 of 424 states fell by over 0.1 eV. This record's values include no such further random structures.", "To scale any error here, 0.1 eV is 9.1% of this crystal's gap in HSE06. The tests and other runs of ours that the methods' notes cite mostly used earlier builds of the programs."], "on r²SCAN+rVV10": ["Aligned by the mean electrostatic potential, HSE06's valence-band top lies 0.23 eV below r²SCAN+rVV10's, and its conduction-band bottom 0.13 eV above r²SCAN+rVV10's, whose gap is 0.73 eV with the supercell's settings. Unless it is said below, a deep level stays put while those edges move, so its depth changes by that edge's shift.", "With r²SCAN+rVV10, VASP also relaxed the states that are stable or nearly so in a larger supercell, of 96 atoms whose images lie 15.0 Å apart, and corrected them likewise. That changed their energies by 0.00 eV at 0. In that cell they and the perfect crystal were last relaxed with four k-points in place of one, which by itself changed their energies by up to 0.01 eV. The results include those changes, while the structures are the first cell's. Any other charge takes the change of the nearest one that was repeated. Counting from the valence-band top, the first cell alone gave no level in the gap.", "The defect is neutral at every Fermi level, with no level in the gap.", "At a charge of 0, it has 2 Al at 2.43 Å and 2 Ga at 2.45 Å, where Sb had 2 Ga at 2.65 Å and 2 Al at 2.66 Å.", "These energies put the crystal 4 meV per atom above its competing phases of other formulas, which is within the functional's error, so it is taken as level with them, which narrows the chemical potentials' range or fixes them.", "With the Fermi level at the valence-band top, the formation energy is 3.73 eV at a charge of +2 and 4.33 eV at −2. By these runs those charges are never stable, and in a larger cell the defect may not keep them.", "The chemical potentials rest on energies at 0 K in r²SCAN+rVV10, by our DFT code, of the elements, the host and any competing phases, each relaxed within its symmetry and searched for lower magnetic states in small cells. Those phases were picked from lists of known and predicted crystals by earlier calculations and learned potentials' estimates, so one may have been missed. Unmeasured cells that seem to be only the host with a little of the guest weren't counted.", "The formation energy depends only on the difference between the two chemical potentials, and other pairs may give the same."], "on HSE06": ["Our DFT code then relaxed the perfect cell and three of the defect's structures in HSE06, on the same lattice but without dispersion forces. The perfect cell's atoms moved by up to 0.01 Å, which gained 0.00 eV, and the defect's structures were given the same moves beforehand. The valence-band top and the gap of 1.09 eV are HSE06's by our DFT code for the crystal's own cell, whose atoms were relaxed likewise, but on a k-mesh and with its symmetry kept. That hardly changed the gap.", "At each structure's end our DFT code searched for a lower electronic state, with the net spin free. The atoms were held in that search, so it can miss a state that is lower only once they have moved. For the states that count it found none more than 0.03 eV lower.", "With r²SCAN+rVV10, VASP also relaxed the states that are stable or nearly so in a larger supercell, of 96 atoms whose images lie 15.0 Å apart, and corrected them likewise. That changed their energies by 0.00 eV at 0. In that cell they and the perfect crystal were last relaxed with four k-points in place of one, which by itself changed their energies by up to 0.01 eV. HSE06 wasn't run in that cell, and its energies at those charges are given the same changes. Any other charge takes the change of the nearest one that was repeated.", "The defect is neutral at every Fermi level, with no level found in the gap. No positive state was found to be stable in the gap. No negative state was found to be stable in the gap.", "Counting from the valence-band top, the study from r²SCAN+rVV10's energies, in the same gap, has no level in the gap.", "At a charge of 0, it has 2 Al at 2.42 Å and 2 Ga at 2.45 Å, where Sb had 2 Ga at 2.65 Å and 2 Al at 2.66 Å.", "The defect's own relaxation in HSE06 gained 0.01 eV at +2, 0.00 eV at 0 and 0.01 eV at −2."], "on DD-RSH-CAM": ["Our DFT code then relaxed the perfect cell and three of the defect's structures in DD-RSH-CAM, on the same lattice but without dispersion forces. The perfect cell's atoms moved by up to 0.02 Å, which gained 0.02 eV, and the defect's structures were given the same moves beforehand. The valence-band top and the gap of 1.16 eV are DD-RSH-CAM's by our DFT code for the crystal's own cell, whose atoms were relaxed likewise, but on a k-mesh and with its symmetry kept. That narrowed the gap by 0.01 eV. DD-RSH-CAM's share of exact exchange falls from 100% at short range to 8% at long range, which is the inverse of the crystal's electronic permittivity, and is half way between at 0.4 Å.", "At each structure's end our DFT code searched for a lower electronic state, with the net spin free. The atoms were held in that search, so it can miss a state that is lower only once they have moved. For the states that count it found none more than 0.03 eV lower.", "With r²SCAN+rVV10, VASP also relaxed the states that are stable or nearly so in a larger supercell, of 96 atoms whose images lie 15.0 Å apart, and corrected them likewise. That changed their energies by 0.00 eV at 0. In that cell they and the perfect crystal were last relaxed with four k-points in place of one, which by itself changed their energies by up to 0.01 eV. DD-RSH-CAM wasn't run in that cell, and its energies at those charges are given the same changes. Any other charge takes the change of the nearest one that was repeated.", "The defect is neutral at every Fermi level, with no level found in the gap. No positive state was found to be stable in the gap. No negative state was found to be stable in the gap.", "Counting from the valence-band top, the study from r²SCAN+rVV10's energies, in HSE06's gap of 1.1 eV, has no level in the gap.", "At a charge of 0, it has 2 Al at 2.42 Å and 2 Ga at 2.46 Å, where Sb had 2 Al at 2.65 Å and 2 Ga at 2.66 Å.", "The defect's own relaxation in DD-RSH-CAM gained 0.01 eV at +2, 0.00 eV at 0 and 0.01 eV at −2."]}, "run_times": ["HSE06 single point, with a search for lower states, in our DFT code (48 atoms): 128 s on 8 vCPUs (AMD EPYC).", "HSE06 relaxation, with a search for lower states, in our DFT code, 4 runs (48 atoms): 73 to 218 s each on 8 vCPUs (AMD EPYC, Intel Xeon).", "HSE06 band edges of the host in our DFT code (4 atoms): 7 s on 16 vCPUs (AMD EPYC).", "HSE06 relaxation of the host's own cell in our DFT code (4 atoms): 20 s on 8 vCPUs (Intel Xeon).", "HSE06 band edges of the host in our DFT code (4 atoms): 28 s on 8 vCPUs (Intel Xeon).", "DD-RSH-CAM single point, with a search for lower states, in our DFT code (48 atoms): 149 s on 8 vCPUs (AMD EPYC).", "DD-RSH-CAM relaxation, with a search for lower states, in our DFT code, 4 runs (48 atoms): 109 to 350 s each on 8 vCPUs (AMD EPYC, Intel Xeon).", "DD-RSH-CAM band edges of the host in our DFT code (4 atoms): 7 s on 16 vCPUs (AMD EPYC).", "DD-RSH-CAM relaxation of the host's own cell in our DFT code (4 atoms): 11 s on 8 vCPUs (AMD EPYC).", "DD-RSH-CAM band edges of the host in our DFT code (4 atoms): 43 s on 8 vCPUs (Intel Xeon).", "HSE06 single point of a reference in our DFT code, 2 runs (2 to 4 atoms): 9 to 18 s each on 8 vCPUs (AMD EPYC).", "r²SCAN+rVV10 single point, with a search for lower states, in our DFT code, 2 runs (48 atoms): 50 to 51 s each on 8 vCPUs (AMD EPYC).", "r²SCAN+rVV10 single point of a reference in our DFT code, 2 runs (2 to 4 atoms): 5 s each on 8 vCPUs (AMD EPYC, Intel Xeon)."]}